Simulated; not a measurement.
{"formula": "YFe2As2", "space_group": "I4/mmm", "property": "relaxed structure and formation energy", "method": {"name": "r²SCAN", "program": "dft", "known_error": "On magnetic metals in our tests, it missed measured formation enthalpies by 0.08 eV per atom and volumes by 2% on average. Its competing phases and elements may have used any of our builds. Put on one zero, their energies agreed within 0.13 meV per atom in nine of ten, but about one magnetic run in fifty ended in another state."}, "notes": ["A learned potential took the relaxation's first steps, and DFT finished it. No distortion of lower symmetry was looked for, except any that an order of spins or orbitals brings, so the crystal may be unstable against one.", "The hull is built from a list of measured and predicted phases of these elements, in the same method. Most of those were relaxed by a learned potential and then loosely by DFT, which in a few left the potential's cell as it was.", "In our tests the cohesive energies of 22 transition metals missed by 0.4 eV per atom on average, and a compound carries its elements' errors in proportion.", "The states at the Fermi level are averaged over about 0.1 eV.", "Our list of phases has no other structure of this formula, so none was compared.", "r²SCAN puts the magnetic metals Cr, Fe and Co too low in energy beside many of their compounds, so one that has been made can seem unstable, most of all where that element is among its competing phases. In our tests, the formation energies of CoSb, Co₂P, Zr₂Co, HfCo₂, FeGe, FeSi and Cr₃Si lay about 0.1 to 0.2 eV per atom above measured ones, but those of Pt's alloys with Cr or Fe (CrPt₃, FePt, FePt₃ and Fe₃Pt) lay about as far below.", "In square sheets of Fe in tetrahedra, r²SCAN gives moments that are too large, and often a gap. Real crystals with such sheets are mostly metals, with smaller moments or, as in FeSe and LiFeAs, no magnetic order.", "r²SCAN can give a metal moments that are too large, or that the real one lacks, and can choose the wrong order."], "caution": "Some of these results are doubtful; see the notes after them.", "values": {"formation_energy_eV_per_atom": -0.618, "energy_above_hull_meV_per_atom": 154, "cohesive_energy_eV_per_atom": 4.46, "band_gap_eV": 0.0, "states_at_fermi_level_per_eV_per_atom": 0.3, "unenhanced_sommerfeld_coefficient_mJ_per_K2_per_mol_of_atoms": 0.71, "density_g_per_cm3": 6.63, "volume_Å3_per_atom": 17.55, "magnetic_order": "antiferromagnetic", "kind_of_order_is_decided_in_this_method": true, "net_moment_μB_per_formula_unit": 0.0, "dimensions_of_bonding": 3, "is_polar": false, "nearest_neighbours_Å": {"Fe–As": 2.46, "Y–As": 3.06}, "neighbours": {"Y": "8 As at 3.06 Å [YAs₈ cube]", "Fe": "4 As at 2.46 Å and 4 Fe at 2.66 Å [FeAs₄ tetrahedron, angles 100 to 114°]", "As": "4 Fe at 2.46 Å and 4 Y at 3.06 Å"}, "shortest_distances_of_other_pairs_Å": {"Y–Fe": 3.62, "Y–Y": 3.77}, "lowest_mixture_of_other_formulas": [{"formula": "YAs", "space_group": "Fm-3m", "share_of_atoms": 0.4, "formation_energy_eV_per_atom": -1.816, "structure_is_from": "the Materials Project"}, {"formula": "FeAs", "space_group": "Pnma", "share_of_atoms": 0.369, "formation_energy_eV_per_atom": -0.105, "structure_is_from": "the Materials Project"}, {"formula": "Fe14As", "space_group": "P-1", "share_of_atoms": 0.231, "formation_energy_eV_per_atom": -0.029, "structure_is_from": "our own calculations"}], "energy_above_that_mixture_meV_per_atom": 154}, "structure": {"cell": {"a": 3.767, "c": 12.371}, "sites": [["Y", "2a", 0, 0, 0], ["Fe", "4d", 0, 0.5, 0.25], ["As", "4e", 0, 0, 0.3775]], "relaxed_in": "r²SCAN", "before_relaxation": {"source": "a calculated one from the Alexandria database", "space_group": "I4/mmm", "cell": {"a": 3.974, "c": 10.053}, "sites": [["Y", "2a", 0, 0, 0], ["Fe", "4d", 0, 0.5, 0.25], ["As", "4e", 0, 0, 0.3665]]}}, "notes_on_the_results": {"notes": ["The crystal's relaxation moved far from the starting structure.", "Through its 8 As, Y shares faces with 4 Y, edges with 4 Y and 8 Fe, and corners with 16 Fe. Through its 4 As, Fe shares edges with 4 Y and 4 Fe, and corners with 8 Y and 4 Fe (Fe–As–Fe 100°).", "The formation energy is relative to hcp Y (ferromagnetic in r²SCAN, unlike the real metal; the moments lower that metal by about 40 meV per Y atom), ferromagnetic bcc Fe and black As (not its usual form).", "In its magnetic order, a distortion strains the crystal by up to 0.6% and shifts atoms by up to 0.09 Å, which is averaged out in the structure that is given."]}, "run_times": {"relaxation_and_ground_state": ["The learned potential PET-OMat, first guess at the structure, which DFT may not use (5 atoms): 7 s on 4 vCPUs (AMD EPYC).", "r²SCAN single point, 19 runs: from 4 s (5 atoms, 400 k-points, light settings) to 20 s (10 atoms, 200 k-points, spin-polarised, light settings) on 4 vCPUs, summing to 3.2 min.", "r²SCAN single point, 8 runs (spin-polarised): from 7 s (10 atoms, 288 k-points, light settings) to 33 s (20 atoms, 288 k-points) on 16 vCPUs, summing to 2.7 min.", "r²SCAN relaxation, 4 runs (5 atoms): from 11 s (400 k-points, spin-polarised, 4 steps) to 36 s (512 k-points, spin-polarised, 12 steps) on 4 vCPUs, summing to 76 s.", "r²SCAN relaxation, 3 runs (spin-polarised, 6 steps): from 15 s (10 atoms, 200 k-points) to 87 s (20 atoms, 135 k-points) on 16 vCPUs, summing to 2.4 min.", "r²SCAN single point with band energies (20 atoms, 288 k-points, bands at 114 k-points, spin-polarised): 51 s on 16 vCPUs (AMD EPYC).", "Together these used 1.9 vCPU-hours."]}}